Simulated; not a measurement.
{"formula": "Sc6PdAl3", "space_group": "P2_1/m", "property": "electric field gradients and quadrupole couplings", "method": {"name": "r²SCAN", "program": "our DFT code", "known_error": "In our tests on 74 crystals, none a known magnet or with a U, 83 quadrupole couplings lay typically 10% from the measured ones, but small ones can be far off, and in four salts with nearly degenerate d orbitals Fe's Mössbauer splittings were mostly 1.6 to 3 times too large."}, "notes": ["The gradients are for atoms at rest. Vzz is the tensor's principal value of largest size. A coupling is the size of eQVzz/h, for the isotope's tabulated quadrupole moment Q (Stone, IAEA, INDC(NDS)-0833, 2021). A site's number counts its element's sites in the structure's order.", "The gradient at Pd is what is left of large parts that cancel. In our repeats of gradients over 0.3 × 10²¹ V/m² that passed our other checks, our DFT code's and VASP's sizes differed by over a quarter at 3 of 36 sites of Pd and 12 of 55 of Pt.", "The gradients are those of the magnetic state, whose order, uneven filling of the orbitals or slight distortion can give a site a gradient or an asymmetry that the structure's symmetry forbids. Where it makes a site's atoms differ, the largest is given. An NQR line leaves out the hyperfine field of that order, which would split it."], "caution": "Some of these results are doubtful; see the notes after them.", "values": {"sites": {"Sc1": {"Vzz_1e21_V_per_m2": -0.67, "asymmetry": 0.91, "isotope": "45Sc", "quadrupole_coupling_size_MHz": 3.59, "highest_NQR_line_MHz": 0.701}, "Sc2": {"Vzz_1e21_V_per_m2": 0.89, "asymmetry": 0.25, "isotope": "45Sc", "quadrupole_coupling_size_MHz": 4.73, "highest_NQR_line_MHz": 1.01}, "Sc3": {"Vzz_1e21_V_per_m2": 1.6, "asymmetry": 0.77, "isotope": "45Sc", "quadrupole_coupling_size_MHz": 8.54, "highest_NQR_line_MHz": 1.71}, "Sc4": {"Vzz_1e21_V_per_m2": -2.57, "asymmetry": 0.01, "isotope": "45Sc", "quadrupole_coupling_size_MHz": 13.7, "highest_NQR_line_MHz": 2.93}, "Sc5": {"Vzz_1e21_V_per_m2": -0.35, "asymmetry": 0.78, "isotope": "45Sc", "quadrupole_coupling_size_MHz": 1.86, "highest_NQR_line_MHz": 0.373}, "Sc6": {"Vzz_1e21_V_per_m2": 2.05, "asymmetry": 0.99, "isotope": "45Sc", "quadrupole_coupling_size_MHz": 10.9, "highest_NQR_line_MHz": 2.09}, "Pd": {"Vzz_1e21_V_per_m2": 2.84, "asymmetry": 0.3, "isotope": "105Pd", "quadrupole_coupling_size_MHz": 45.3, "highest_NQR_line_MHz": 13.3}, "Al1": {"Vzz_1e21_V_per_m2": -1.3, "asymmetry": 0.86, "Vzz_axis": "at 71° to its shortest bond (to Sc)", "isotope": "27Al", "quadrupole_coupling_size_MHz": 4.6, "highest_NQR_line_MHz": 1.24}, "Al2": {"Vzz_1e21_V_per_m2": -1.73, "asymmetry": 0.29, "Vzz_axis": "along b", "isotope": "27Al", "quadrupole_coupling_size_MHz": 6.13, "highest_NQR_line_MHz": 1.81}, "Al3": {"Vzz_1e21_V_per_m2": -1.15, "asymmetry": 0.32, "Vzz_axis": "at 58° to its shortest bond (to Sc)", "isotope": "27Al", "quadrupole_coupling_size_MHz": 4.07, "highest_NQR_line_MHz": 1.2}}}, "structure": {"cell": {"a": 8.342, "b": 4.837, "c": 10.595, "beta": 109.75}, "sites": [["Sc", "2e", 0.0404, 0.25, 0.42], ["Sc", "2e", 0.2587, 0.25, 0.0035], ["Sc", "2e", 0.361, 0.25, 0.3386], ["Sc", "2e", 0.4025, 0.25, 0.6355], ["Sc", "2e", 0.6571, 0.25, 0.1946], ["Sc", "2e", 0.8319, 0.25, 0.8341], ["Pd", "2e", 0.5484, 0.25, 0.9112], ["Al", "2e", 0.1022, 0.25, 0.716], ["Al", "2e", 0.7298, 0.25, 0.5275], ["Al", "2e", 0.9736, 0.25, 0.1269]], "relaxed_in": "r²SCAN", "starting_structure": "a calculated one from the Alexandria database"}, "ground_state": {"method": "r²SCAN", "program": "our DFT code", "energy_above_hull_meV_per_atom": 56, "magnetic_order": "ferromagnetic", "kind_of_order_is_decided_in_this_method": false}, "notes_on_the_results": {"notes": ["By Löwdin's projections, Al1's p orbital along the axis of Vzz holds 0.92 electrons, and the two across it 0.85 each on average; Al2's p orbital along the axis of Vzz holds 1.01 electrons, and the two across it 0.90 each on average; Al3's p orbital along the axis of Vzz holds 1.00 electrons, and the two across it 0.83 each on average. These counts move charge from anions to cations, so they compare only between sites with like neighbours, and to about 0.03 electron. In our tests an imbalance of under 0.2 electron followed the gradient poorly.", "At Sc1, Sc2, Sc3, Sc4, Sc5, Sc6 and Pd, a coarser mesh of k-points may change the gradient by up to a quarter, or by 0.04 × 10²¹ V/m² where it is small.", "Where the asymmetry is near 1, Vzz's sign and axis say little.", "The remaining notes are on the crystal's structure and ground state.", "The magnetic order is undecided, since the lowest states are too close to rank with confidence. DFT often gives a metal weak moments that the real one lacks, so this one's may not be real."]}, "run_times": {"this_property": ["Our DFT code, r²SCAN single point with electric field gradients, 2 runs (20 atoms, spin-polarised): 86 s (432 k-points) and 1.8 min (200 k-points) on 16 vCPUs.", "Our DFT code, r²SCAN single point (20 atoms, 240 k-points, spin-polarised): 86 s on 16 vCPUs (AMD EPYC).", "Together these used 74 vCPU-minutes."]}}